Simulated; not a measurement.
{"material": "Ta₅As₄ on diamond(110)", "family": "contacts to diamond", "design": {"semiconductor": "diamond", "face": "(110)", "contact": "Ta5As4", "termination": null}, "name": "Ta₅As₄ on diamond(110)", "semiconductor": "diamond", "semiconductor_face": "(110)", "contact": "Ta5As4", "contact_structure": "relaxed from COD 8104117", "contact_space_group": "I4/m", "spin": "none, so any magnetic order is left out", "terminating_element": null, "segregated_element": null, "method": "Periodic cells of alternating semiconductor and contact, each with two interfaces and its own orientation of the contact, which takes the strain. The learned potential PET-MAD chose each cell's endings and arrangement. Our DFT code then relaxed all but the semiconductor's middle in r²SCAN (PAW, 480 eV). A barrier joins r²SCAN's Fermi level to the bulk's HSE06 band edges through the electrostatic potential in that middle, with spin–orbit coupling in the valence edge. It and the interface energy are means of the cell's two interfaces. The interface energy is against the bulk semiconductor and the strained contact, whose strain energy is the learned potential's, at the chemical potentials given, which are in the middle of any range that is left free, and against the pure element for any added atoms. That with no reservoir has each cell at the potentials that favour it least, of those that the two crystals allow. A relaxation has settled once its forces are under 0.12 eV/Å and the next step promises under 0.03 eV, or once they are under 0.35 eV/Å and two steps have gained under 0.03 eV.", "check_against_measurements": {"summary": "This method failed its comparison with measurements on such contacts. Against published hole barriers of 38 contacts on bare or terminated diamond, it was 0.62 eV off (root mean square), and 0.31 eV too high on average. The difference between two contacts or terminations was 0.66 eV off, which ties with the 0.67 eV of predicting none. Compounds and interface energies are unchecked. That comparison came before terminated faces were made to keep their order, and a rerun of most of those cases was no better. The calculated gap is 5.30 eV, against a measured 5.47 (as quoted by Baumann and Nemanich, Journal of Applied Physics 83, 2072, 1998). So these values are this method's, and aren't known to be a real contact's.", "properties": {}}, "notes": ["arsenic's chemical potential is against its layers as r²SCAN relaxed them, which lie much further apart than in grey arsenic", "every interface is clean and at 0 K; the search lets the outer 3 to 4 Å of each crystal mix, which for a reactive metal can take up most or all of the contact, as that may be only 11 Å thick", "the search is short and can miss the lowest arrangement, and the barriers have no image lowering or band bending", "the k-mesh is shifted to leave out the zone's centre, so states at a band's very edge aren't sampled; a negative barrier means that the Fermi level lies in the band, and its size is rough", "VASP supplied the band edges' small steps from the k-mesh to the true extrema, and the spin–orbit shift"], "electron_barrier_eV": 4.27, "hole_barrier_eV": 1.03, "hse06_band_gap_eV": 5.3, "interface_energy_J_per_m2": 4.26, "interface_energy_with_no_reservoir_J_per_m2": 4.62, "values_are": "means over the cells", "cells_without_a_result": 0, "barrier_standard_error_eV": 0.1, "barrier_standard_error_is": "from the 0.14 eV by which such a contact's cells usually scatter", "chemical_potentials_against_the_elements_eV": {"C": 0.0, "Ta": -0.54, "As": -0.67}, "cells": [{"contact_face": "(101)", "contact_strains_percent": [6.8, -1.7], "area_angstrom2": 53.8, "formula": "C156As14Ta21", "electron_barrier_eV": 4.31, "hole_barrier_eV": 0.98, "interface_energy_J_per_m2": 4.36, "k_mesh": [4, 4, 1], "largest_force_eV_per_angstrom": 0.134, "relaxation_settled": true, "thickest_mixed_layer_angstrom": 0.0, "contact_atoms": 35, "contact_atoms_over_3.6_angstrom_from_the_semiconductors": 19, "structure_from_the_learned_potential": {"lattice_angstrom": [[0.0, 7.121, 0.0], [-7.553, 0.0, 0.0], [-0.59, -0.913, 29.126]], "species": ["As", "Ta", "As", "Ta", "As", "As", "As", "Ta", "Ta", "Ta", "Ta", "Ta", "C", "C", "C", "C", "C", "C", "C", "C", "C", "C", "C", "C", "C", "C", "C", "C", "C", "C", "C", "C", "C", "C", "C", "C", "C", "C", "C", "C", "C", "C", "C", "C", "C", "C", "C", "C", "C", "C", "C", "C", "C", "C", "C", "C", "C", "C", "C", "C", "C", "C", "C", "C", "C", "C", "C", "C", "C", "C", "C", "C", "C", "C", "C", "C", "C", "C", "C", "C", "C", "C", "C", "C", "C", "C", "C", "C", "C", "C", "C", "C", "C", "C", "C", "C", "C", "C", "C", "C", "C", "C", "C", "C", "C", "C", "C", "C", "C", "C", "C", "C", "C", "C", "C", "C", "C", "C", "C", "C", "C", "C", "C", "C", "C", "C", "C", "C", "C", "C", "C", "C", "C", "C", "C", "C", "C", "C", "C", "C", "C", "C", "C", "C", "C", "C", "C", "C", "C", "C", "C", "C", "C", "C", "C", "C", "C", "C", "C", "C", "C", "C", "C", "C", "C", "C", "C", "C", "Ta", "Ta", "Ta", "Ta", "Ta", "As", "As", "As", "Ta", "As", "Ta", "As", "Ta", "Ta", "Ta", "As", "As", "Ta", "As", "As", "Ta", "Ta", "Ta"], "cartesian_positions_angstrom": [[-6.445, 0.412, -13.132], [-2.341, 4.43, -12.823], [-7.413, 3.935, -12.091], [-5.016, 5.259, -11.911], [-2.696, 6.874, -11.763], [-3.704, 2.993, -11.036], [-7.194, 0.715, -10.867], [-4.635, 0.577, -10.096], [-6.09, 2.981, -9.957], [-1.35, 2.672, -9.914], [-2.749, 5.223, -9.825], [-7.426, 5.504, -9.82], [-1.278, 0.896, -8.26], [-2.538, -0.007, -8.259], [-7.547, 0.039, -8.247], [-6.256, 0.876, -8.181], [-0.011, 3.548, -8.181], [-2.504, 3.578, -8.175], [-6.323, 4.434, -8.175], [-1.255, 4.448, -8.168], [-5.051, 3.597, -8.159], [-3.789, 4.408, -8.146], [-3.784, 0.84, -8.152], [-5.035, 0.015, -8.115], [-3.778, 1.795, -6.953], [-1.268, 1.769, -6.947], [-2.517, 6.23, -6.942], [-2.514, 2.661, -6.94], [-5.039, 2.682, -6.934], [-0.008, 2.649, -6.928], [-6.286, 1.796, -6.935], [-0.009, 6.262, -6.942], [-5.044, 6.196, -6.933], [-6.319, 5.354, -6.927], [-3.769, 5.334, -6.928], [-1.254, 5.364, -6.918], [-2.518, -0.004, -5.675], [-6.307, 4.45, -5.666], [-1.265, 0.889, -5.675], [-5.041, 3.562, -5.658], [-3.773, 0.893, -5.674], [-6.291, 0.889, -5.671], [-2.518, 3.56, -5.669], [-0.011, 3.554, -5.664], [-0.001, 0.005, -5.667], [-1.262, 4.459, -5.66], [-5.034, 7.113, -5.667], [-3.776, 4.457, -5.658], [-2.515, 6.23, -4.408], [-6.293, 5.341, -4.408], [-1.264, 1.78, -4.411], [-5.039, 2.667, -4.407], [-2.52, 2.671, -4.41], [-6.299, 1.781, -4.41], [-1.26, 5.34, -4.403], [-0.006, 2.668, -4.406], [-3.774, 5.343, -4.4], [-3.778, 1.78, -4.408], [-5.033, 6.229, -4.404], [-7.555, 6.227, -4.405], [0.0, 0.0, -3.147], [-1.259, 4.451, -3.147], [0.0, 3.561, -3.147], [-1.259, 0.89, -3.147], [-5.036, 0.0, -3.147], [-6.294, 4.451, -3.147], [-5.036, 3.561, -3.147], [-6.294, 0.89, -3.147], [-2.518, 0.0, -3.147], [-3.777, 4.451, -3.147], [-2.518, 3.561, -3.147], [-3.777, 0.89, -3.147], [-6.294, 1.78, -1.888], [0.0, 6.231, -1.888], [-6.294, 5.341, -1.888], [0.0, 2.67, -1.888], [-3.777, 1.78, -1.888], [-5.036, 6.231, -1.888], [-3.777, 5.341, -1.888], [-5.036, 2.67, -1.888], [-1.259, 1.78, -1.888], [-2.518, 6.231, -1.888], [-1.259, 5.341, -1.888], [-2.518, 2.67, -1.888], [-5.036, 3.561, -0.629], [-6.294, 0.89, -0.629], [-5.036, 0.0, -0.629], [-6.294, 4.451, -0.629], [-2.518, 3.561, -0.629], [-3.777, 0.89, -0.629], [-2.518, 0.0, -0.629], [-3.777, 4.451, -0.629], [0.0, 3.561, -0.629], [-1.259, 0.89, -0.629], [0.0, 0.0, -0.629], [-1.259, 4.451, -0.629], [-3.777, 5.341, 0.629], [-5.036, 2.67, 0.629], [-3.777, 1.78, 0.629], [-5.036, 6.231, 0.629], [-1.259, 5.341, 0.629], [-2.518, 2.67, 0.629], [-1.259, 1.78, 0.629], [-2.518, 6.231, 0.629], [-6.294, 5.341, 0.629], [-7.553, 2.67, 0.629], [-6.294, 1.78, 0.629], [-7.553, 6.231, 0.629], [-2.518, 0.0, 1.888], [-3.777, 4.451, 1.888], [-2.518, 3.561, 1.888], [-3.777, 0.89, 1.888], [0.0, 0.0, 1.888], [-1.259, 4.451, 1.888], [0.0, 3.561, 1.888], [-1.259, 0.89, 1.888], [-5.036, 0.0, 1.888], [-6.294, 4.451, 1.888], [-5.036, 3.561, 1.888], [-6.294, 0.89, 1.888], [-1.259, 1.78, 3.147], [-2.518, 6.231, 3.147], [-1.259, 5.341, 3.147], [-2.518, 2.67, 3.147], [-6.294, 1.78, 3.147], [-7.553, 6.231, 3.147], [-6.294, 5.341, 3.147], [-7.553, 2.67, 3.147], [-3.777, 1.78, 3.147], [-5.036, 6.231, 3.147], [-3.777, 5.341, 3.147], [-5.036, 2.67, 3.147], [-3.779, 4.46, 4.41], [-2.513, 3.568, 4.414], [-5.036, 3.565, 4.403], [-6.298, 4.451, 4.41], [-1.251, 4.46, 4.414], [-3.776, 0.896, 4.411], [-7.556, 3.554, 4.407], [-1.264, 0.881, 4.408], [-2.524, 0.0, 4.411], [-5.03, -0.001, 4.416], [-6.291, 0.885, 4.424], [-7.554, 0.003, 4.417], [-7.566, 2.643, 5.66], [-2.506, 2.66, 5.675], [-1.254, 5.371, 5.677], [-3.779, 5.345, 5.679], [-5.034, 2.68, 5.663], [-1.263, 1.75, 5.678], [-3.771, 1.808, 5.674], [-6.294, 1.79, 5.683], [-6.305, 5.356, 5.683], [-2.53, 6.223, 5.682], [-7.548, 6.252, 5.694], [-5.042, 6.222, 5.697], [-3.777, 0.869, 6.853], [-5.027, 3.602, 6.883], [-5.036, 0.064, 6.898], [-3.765, 4.418, 6.895], [-7.563, 3.561, 6.907], [-2.5, 3.574, 6.922], [-6.312, 4.433, 6.916], [-1.256, 4.462, 6.922], [-2.555, 0.013, 6.93], [-1.27, 0.854, 6.979], [-6.289, 0.903, 6.997], [-7.543, 7.116, 7.009], [-1.41, 2.497, 8.559], [-6.072, 2.793, 8.564], [-7.467, 5.334, 8.655], [-2.729, 5.031, 8.698], [-4.155, 0.325, 8.847], [-1.587, 0.163, 9.6], [-5.108, 5.031, 9.777], [-6.101, 1.151, 10.503], [-3.795, 2.768, 10.651], [-1.398, 4.076, 10.828], [-6.468, 3.594, 11.566], [-2.372, 0.494, 11.853], [-3.64, 5.273, 11.973], [-4.853, 0.965, 12.723], [-2.03, 2.762, 13.032], [-6.11, 5.77, 12.978], [-7.116, 2.016, 13.625], [-4.7, 3.554, 13.935], [-2.279, 5.096, 14.24], [-3.284, 1.339, 14.888], [-7.373, 4.349, 14.829], [-4.546, 6.143, 15.146], [-5.757, 1.835, 15.894]]}, "structure_relaxed_in_r2scan": {"lattice_angstrom": [[0.0, 7.121, 0.0], [-7.553, 0.0, 0.0], [-0.801, -0.968, 29.162]], "species": ["As", "Ta", "As", "Ta", "As", "As", "As", "Ta", "Ta", "Ta", "Ta", "Ta", "C", "C", "C", "C", "C", "C", "C", "C", "C", "C", "C", "C", "C", "C", "C", "C", "C", "C", "C", "C", "C", "C", "C", "C", "C", "C", "C", "C", "C", "C", "C", "C", "C", "C", "C", "C", "C", "C", "C", "C", "C", "C", "C", "C", "C", "C", "C", "C", "C", "C", "C", "C", "C", "C", "C", "C", "C", "C", "C", "C", "C", "C", "C", "C", "C", "C", "C", "C", "C", "C", "C", "C", "C", "C", "C", "C", "C", "C", "C", "C", "C", "C", "C", "C", "C", "C", "C", "C", "C", "C", "C", "C", "C", "C", "C", "C", "C", "C", "C", "C", "C", "C", "C", "C", "C", "C", "C", "C", "C", "C", "C", "C", "C", "C", "C", "C", "C", "C", "C", "C", "C", "C", "C", "C", "C", "C", "C", "C", "C", "C", "C", "C", "C", "C", "C", "C", "C", "C", "C", "C", "C", "C", "C", "C", "C", "C", "C", "C", "C", "C", "C", "C", "C", "C", "C", "C", "Ta", "Ta", "Ta", "Ta", "Ta", "As", "As", "As", "Ta", "As", "Ta", "As", "Ta", "Ta", "Ta", "As", "As", "Ta", "As", "As", "Ta", "Ta", "Ta"], "cartesian_positions_angstrom": [[-6.374, 0.472, -13.22], [-2.184, 4.416, -12.841], [-7.285, 3.846, -12.129], [-4.972, 5.318, -11.9], [-2.553, 6.848, -11.783], [-3.619, 3.019, -11.102], [-6.971, 0.57, -10.902], [-4.402, 0.571, -10.041], [-6.044, 2.925, -9.942], [-1.317, 2.584, -9.934], [-2.789, 5.201, -9.767], [-7.452, 5.42, -9.825], [-1.274, 0.89, -8.272], [-2.546, 0.003, -8.239], [-7.538, 0.009, -8.248], [-6.263, 0.874, -8.172], [-0.009, 3.539, -8.182], [-2.467, 3.574, -8.2], [-6.322, 4.422, -8.19], [-1.256, 4.474, -8.143], [-5.042, 3.573, -8.133], [-3.804, 4.389, -8.13], [-3.774, 0.866, -8.082], [-5.031, 0.032, -8.102], [-3.772, 1.806, -6.93], [-1.263, 1.76, -6.956], [-2.523, 6.222, -6.942], [-2.505, 2.66, -6.927], [-5.047, 2.666, -6.917], [-0.014, 2.644, -6.923], [-6.296, 1.791, -6.938], [0.006, 6.254, -6.936], [-5.036, 6.202, -6.94], [-6.302, 5.353, -6.931], [-3.774, 5.329, -6.921], [-1.247, 5.373, -6.914], [-2.52, 0.004, -5.677], [-6.297, 4.446, -5.671], [-1.26, 0.887, -5.674], [-5.036, 3.561, -5.66], [-3.775, 0.895, -5.659], [-6.294, 0.887, -5.667], [-2.514, 3.568, -5.673], [-0.004, 3.558, -5.667], [0.002, 0.006, -5.669], [-1.255, 4.455, -5.662], [-5.036, 7.118, -5.666], [-3.778, 4.449, -5.655], [-2.517, 6.232, -4.409], [-6.297, 5.343, -4.408], [-1.262, 1.779, -4.41], [-5.037, 2.672, -4.404], [-2.516, 2.672, -4.41], [-6.293, 1.782, -4.407], [-1.258, 5.342, -4.405], [-0.002, 2.667, -4.407], [-3.774, 5.342, -4.402], [-3.777, 1.783, -4.403], [-5.035, 6.23, -4.406], [-7.554, 6.233, -4.407], [0.0, 0.0, -3.147], [-1.259, 4.451, -3.147], [0.0, 3.561, -3.147], [-1.259, 0.89, -3.147], [-5.036, 0.0, -3.147], [-6.294, 4.451, -3.147], [-5.036, 3.561, -3.147], [-6.294, 0.89, -3.147], [-2.518, 0.0, -3.147], [-3.777, 4.451, -3.147], [-2.518, 3.561, -3.147], [-3.777, 0.89, -3.147], [-6.294, 1.78, -1.888], [0.0, 6.231, -1.888], [-6.294, 5.341, -1.888], [0.0, 2.67, -1.888], [-3.777, 1.78, -1.888], [-5.036, 6.231, -1.888], [-3.777, 5.341, -1.888], [-5.036, 2.67, -1.888], [-1.259, 1.78, -1.888], [-2.518, 6.231, -1.888], [-1.259, 5.341, -1.888], [-2.518, 2.67, -1.888], [-5.036, 3.561, -0.629], [-6.294, 0.89, -0.629], [-5.036, 0.0, -0.629], [-6.294, 4.451, -0.629], [-2.518, 3.561, -0.629], [-3.777, 0.89, -0.629], [-2.518, 0.0, -0.629], [-3.777, 4.451, -0.629], [0.0, 3.561, -0.629], [-1.259, 0.89, -0.629], [0.0, 0.0, -0.629], [-1.259, 4.451, -0.629], [-3.777, 5.341, 0.629], [-5.036, 2.67, 0.629], [-3.777, 1.78, 0.629], [-5.036, 6.231, 0.629], [-1.259, 5.341, 0.629], [-2.518, 2.67, 0.629], [-1.259, 1.78, 0.629], [-2.518, 6.231, 0.629], [-6.294, 5.341, 0.629], [-7.553, 2.67, 0.629], [-6.294, 1.78, 0.629], [-7.553, 6.231, 0.629], [-2.518, 0.0, 1.888], [-3.777, 4.451, 1.888], [-2.518, 3.561, 1.888], [-3.777, 0.89, 1.888], [0.0, 0.0, 1.888], [-1.259, 4.451, 1.888], [0.0, 3.561, 1.888], [-1.259, 0.89, 1.888], [-5.036, 0.0, 1.888], [-6.294, 4.451, 1.888], [-5.036, 3.561, 1.888], [-6.294, 0.89, 1.888], [-1.259, 1.78, 3.147], [-2.518, 6.231, 3.147], [-1.259, 5.341, 3.147], [-2.518, 2.67, 3.147], [-6.294, 1.78, 3.147], [-7.553, 6.231, 3.147], [-6.294, 5.341, 3.147], [-7.553, 2.67, 3.147], [-3.777, 1.78, 3.147], [-5.036, 6.231, 3.147], [-3.777, 5.341, 3.147], [-5.036, 2.67, 3.147], [-3.774, 4.451, 4.4], [-2.513, 3.566, 4.411], [-5.034, 3.566, 4.398], [-6.298, 4.447, 4.41], [-1.252, 4.454, 4.409], [-3.775, 0.895, 4.408], [-7.555, 3.556, 4.402], [-1.258, 0.886, 4.41], [-2.515, 0.005, 4.408], [-5.036, -0.002, 4.403], [-6.291, 0.889, 4.417], [-7.55, 0.003, 4.414], [-7.564, 2.64, 5.654], [-2.509, 2.658, 5.67], [-1.246, 5.368, 5.665], [-3.765, 5.344, 5.658], [-5.038, 2.683, 5.662], [-1.263, 1.759, 5.677], [-3.776, 1.81, 5.682], [-6.289, 1.79, 5.684], [-6.306, 5.35, 5.667], [-2.518, 6.22, 5.678], [-7.548, 6.25, 5.696], [-5.039, 6.205, 5.672], [-3.78, 0.858, 6.843], [-5.008, 3.622, 6.872], [-5.038, 0.025, 6.823], [-3.77, 4.439, 6.876], [-7.556, 3.537, 6.882], [-2.49, 3.59, 6.929], [-6.345, 4.437, 6.941], [-1.248, 4.472, 6.923], [-2.549, 0.015, 6.913], [-1.274, 0.881, 6.988], [-6.267, 0.886, 6.98], [-7.538, 7.121, 7.012], [-1.359, 2.595, 8.56], [-6.023, 2.807, 8.508], [-7.49, 5.427, 8.675], [-2.763, 5.091, 8.684], [-4.407, 0.316, 8.781], [-1.836, 0.327, 9.642], [-5.185, 4.99, 9.841], [-6.24, 1.172, 10.532], [-3.822, 2.698, 10.64], [-1.509, 4.173, 10.868], [-6.612, 3.602, 11.59], [-2.417, 0.424, 11.962], [-3.754, 5.241, 12.002], [-4.951, 0.954, 12.764], [-2.106, 2.727, 13.048], [-6.226, 5.768, 13.015], [-7.217, 1.991, 13.644], [-4.796, 3.526, 13.951], [-2.377, 5.057, 14.262], [-3.365, 1.286, 14.89], [-7.484, 4.324, 14.852], [-4.639, 6.098, 15.142], [-5.841, 1.809, 15.897]]}}, {"contact_face": "(101)", "contact_strains_percent": [6.8, -1.7], "area_angstrom2": 53.8, "formula": "C144As14Ta23", "electron_barrier_eV": 4.23, "hole_barrier_eV": 1.07, "interface_energy_J_per_m2": 4.16, "k_mesh": [4, 4, 1], "largest_force_eV_per_angstrom": 0.344, "relaxation_settled": true, "thickest_mixed_layer_angstrom": 0.0, "contact_atoms": 37, "contact_atoms_over_3.6_angstrom_from_the_semiconductors": 21, "structure_from_the_learned_potential": {"lattice_angstrom": [[0.0, 7.121, 0.0], [-7.553, 0.0, 0.0], [3.443, -0.808, 28.119]], "species": ["Ta", "As", "As", "Ta", "As", "As", "Ta", "Ta", "Ta", "As", "Ta", "Ta", "Ta", "C", "C", "C", "C", "C", "C", "C", "C", "C", "C", "C", "C", "C", "C", "C", "C", "C", "C", "C", "C", "C", "C", "C", "C", "C", "C", "C", "C", "C", "C", "C", "C", "C", "C", "C", "C", "C", "C", "C", "C", "C", "C", "C", "C", "C", "C", "C", "C", "C", "C", "C", "C", "C", "C", "C", "C", "C", "C", "C", "C", "C", "C", "C", "C", "C", "C", "C", "C", "C", "C", "C", "C", "C", "C", "C", "C", "C", "C", "C", "C", "C", "C", "C", "C", "C", "C", "C", "C", "C", "C", "C", "C", "C", "C", "C", "C", "C", "C", "C", "C", "C", "C", "C", "C", "C", "C", "C", "C", "C", "C", "C", "C", "C", "C", "C", "C", "C", "C", "C", "C", "C", "C", "C", "C", "C", "C", "C", "C", "C", "C", "C", "C", "C", "C", "C", "C", "C", "C", "C", "C", "C", "C", "C", "C", "Ta", "Ta", "Ta", "As", "Ta", "Ta", "Ta", "As", "As", "Ta", "As", "As", "Ta", "Ta", "Ta", "Ta", "As", "As", "Ta", "As", "As", "Ta", "Ta", "Ta"], "cartesian_positions_angstrom": [[-5.548, 3.542, -11.762], [-2.371, 0.252, -11.52], [-6.21, 1.146, -11.023], [-4.704, 6.046, -10.932], [-3.045, 3.802, -10.689], [-7.164, 4.801, -9.965], [-3.779, 1.522, -9.444], [-2.506, 6.01, -8.937], [-6.498, 2.522, -8.86], [-1.188, 1.036, -8.707], [-4.792, 4.517, -8.636], [-6.285, 6.903, -8.608], [-1.556, 3.531, -8.58], [-3.779, 1.813, -7.001], [-5.056, 2.655, -6.975], [-1.269, 5.324, -6.965], [-7.522, 6.159, -6.913], [-5.046, 6.214, -6.895], [-3.758, 5.386, -6.892], [-6.308, 1.766, -6.894], [-1.269, 1.815, -6.874], [-0.009, 2.66, -6.883], [-2.538, 2.664, -6.867], [-6.257, 5.357, -6.859], [-2.508, 6.213, -6.852], [-3.777, 0.889, -5.718], [-0.002, 7.103, -5.678], [-2.511, 0.02, -5.68], [-5.022, 0.018, -5.673], [-5.037, 3.548, -5.679], [-1.269, 4.442, -5.666], [-6.298, 0.87, -5.673], [-6.279, 4.42, -5.668], [-1.256, 0.872, -5.662], [-7.552, 3.57, -5.669], [-3.777, 4.435, -5.661], [-2.526, 3.56, -5.641], [-3.781, 1.775, -4.426], [-1.26, 5.34, -4.411], [-5.035, 2.656, -4.416], [-5.035, 6.236, -4.406], [0.004, 6.224, -4.404], [-2.52, 6.237, -4.404], [-6.298, 1.775, -4.406], [-2.527, 2.662, -4.4], [-0.004, 2.667, -4.401], [-6.29, 5.332, -4.407], [-3.78, 5.341, -4.403], [-1.262, 1.779, -4.41], [0.0, 0.0, -3.147], [-1.259, 4.451, -3.147], [0.0, 3.561, -3.147], [-1.259, 0.89, -3.147], [-5.036, 0.0, -3.147], [-6.294, 4.451, -3.147], [-5.036, 3.561, -3.147], [-6.294, 0.89, -3.147], [-2.518, 0.0, -3.147], [-3.777, 4.451, -3.147], [-2.518, 3.561, -3.147], [-3.777, 0.89, -3.147], [-6.294, 1.78, -1.888], [0.0, 6.231, -1.888], [-6.294, 5.341, -1.888], [0.0, 2.67, -1.888], [-3.777, 1.78, -1.888], [-5.036, 6.231, -1.888], [-3.777, 5.341, -1.888], [-5.036, 2.67, -1.888], [-1.259, 1.78, -1.888], [-2.518, 6.231, -1.888], [-1.259, 5.341, -1.888], [-2.518, 2.67, -1.888], [-5.036, 3.561, -0.629], [-6.294, 0.89, -0.629], [-5.036, 0.0, -0.629], [-6.294, 4.451, -0.629], [-2.518, 3.561, -0.629], [-3.777, 0.89, -0.629], [-2.518, 0.0, -0.629], [-3.777, 4.451, -0.629], [0.0, 3.561, -0.629], [-1.259, 0.89, -0.629], [0.0, 0.0, -0.629], [-1.259, 4.451, -0.629], [-3.777, 5.341, 0.629], [-5.036, 2.67, 0.629], [-3.777, 1.78, 0.629], [-5.036, 6.231, 0.629], [-1.259, 5.341, 0.629], [-2.518, 2.67, 0.629], [-1.259, 1.78, 0.629], [-2.518, 6.231, 0.629], [-6.294, 5.341, 0.629], [-7.553, 2.67, 0.629], [-6.294, 1.78, 0.629], [-7.553, 6.231, 0.629], [-2.518, 0.0, 1.888], [-3.777, 4.451, 1.888], [-2.518, 3.561, 1.888], [-3.777, 0.89, 1.888], [0.0, 0.0, 1.888], [-1.259, 4.451, 1.888], [0.0, 3.561, 1.888], [-1.259, 0.89, 1.888], [-5.036, 0.0, 1.888], [-6.294, 4.451, 1.888], [-5.036, 3.561, 1.888], [-6.294, 0.89, 1.888], [-1.259, 1.78, 3.147], [-2.518, 6.231, 3.147], [-1.259, 5.341, 3.147], [-2.518, 2.67, 3.147], [-6.294, 1.78, 3.147], [-7.553, 6.231, 3.147], [-6.294, 5.341, 3.147], [-7.553, 2.67, 3.147], [-3.777, 1.78, 3.147], [-5.036, 6.231, 3.147], [-3.777, 5.341, 3.147], [-5.036, 2.67, 3.147], [-5.035, -0.005, 4.401], [0.0, -0.001, 4.408], [-1.273, 4.454, 4.402], [-5.039, 3.546, 4.41], [-6.296, 0.889, 4.401], [-3.78, 4.438, 4.408], [-6.298, 4.439, 4.408], [-1.256, 0.895, 4.411], [-0.013, 3.567, 4.401], [-2.523, 3.554, 4.41], [-3.778, 0.886, 4.421], [-2.517, 0.002, 4.42], [-5.036, 6.223, 5.643], [-6.295, 5.341, 5.666], [-0.006, 6.217, 5.665], [-3.782, 5.347, 5.662], [-6.302, 1.796, 5.66], [-1.273, 5.363, 5.665], [-1.266, 1.804, 5.67], [-2.522, 6.229, 5.682], [-2.538, 2.65, 5.673], [-5.041, 2.646, 5.683], [-7.559, 2.69, 5.679], [-3.778, 1.772, 5.72], [-5.052, 3.576, 6.853], [-1.3, 4.429, 6.86], [-6.287, 0.851, 6.875], [-5.024, 7.114, 6.868], [-7.543, 7.122, 6.88], [-1.246, 0.894, 6.884], [-2.517, 3.584, 6.886], [-3.809, 4.405, 6.894], [-0.035, 3.629, 6.913], [-6.292, 4.458, 6.959], [-2.503, 7.129, 6.975], [-3.782, 0.838, 6.994], [-6.008, 6.259, 8.575], [-1.276, 2.882, 8.604], [-2.778, 5.27, 8.635], [-6.372, 1.626, 8.708], [-1.069, 0.138, 8.851], [-5.08, 3.777, 8.943], [-3.785, 1.148, 9.456], [-0.406, 4.985, 9.953], [-4.53, 5.983, 10.683], [-2.875, 3.734, 10.918], [-1.366, 1.513, 11.012], [-5.209, 2.416, 11.51], [-2.028, 6.237, 11.751], [-0.105, 3.567, 12.094], [-4.849, 4.639, 12.934], [-2.888, 1.99, 13.097], [-7.272, 5.955, 13.12], [-3.683, 6.795, 13.83], [-2.068, 4.487, 14.054], [-0.448, 2.182, 14.28], [-4.41, 3.013, 14.988], [-1.243, 6.979, 15.009], [-6.835, 4.336, 15.181], [-4.036, 5.408, 16.009]]}, "structure_relaxed_in_r2scan": {"lattice_angstrom": [[0.0, 7.121, 0.0], [-7.553, 0.0, 0.0], [3.396, -0.866, 28.031]], "species": ["Ta", "As", "As", "Ta", "As", "As", "Ta", "Ta", "Ta", "As", "Ta", "Ta", "Ta", "C", "C", "C", "C", "C", "C", "C", "C", "C", "C", "C", "C", "C", "C", "C", "C", "C", "C", "C", "C", "C", "C", "C", "C", "C", "C", "C", "C", "C", "C", "C", "C", "C", "C", "C", "C", "C", "C", "C", "C", "C", "C", "C", "C", "C", "C", "C", "C", "C", "C", "C", "C", "C", "C", "C", "C", "C", "C", "C", "C", "C", "C", "C", "C", "C", "C", "C", "C", "C", "C", "C", "C", "C", "C", "C", "C", "C", "C", "C", "C", "C", "C", "C", "C", "C", "C", "C", "C", "C", "C", "C", "C", "C", "C", "C", "C", "C", "C", "C", "C", "C", "C", "C", "C", "C", "C", "C", "C", "C", "C", "C", "C", "C", "C", "C", "C", "C", "C", "C", "C", "C", "C", "C", "C", "C", "C", "C", "C", "C", "C", "C", "C", "C", "C", "C", "C", "C", "C", "C", "C", "C", "C", "C", "C", "Ta", "Ta", "Ta", "As", "Ta", "Ta", "Ta", "As", "As", "Ta", "As", "As", "Ta", "Ta", "Ta", "Ta", "As", "As", "Ta", "As", "As", "Ta", "Ta", "Ta"], "cartesian_positions_angstrom": [[-5.49, 3.61, -11.687], [-2.335, 0.441, -11.629], [-6.209, 1.202, -10.999], [-4.588, 6.146, -10.833], [-3.061, 3.787, -10.661], [-7.139, 4.793, -9.933], [-3.784, 1.491, -9.422], [-1.984, 5.946, -9.435], [-6.424, 2.557, -8.818], [-1.213, 1.06, -8.68], [-4.692, 4.638, -8.601], [-6.378, 6.957, -8.627], [-1.552, 3.489, -8.557], [-3.772, 1.844, -7.004], [-5.044, 2.675, -6.951], [-1.273, 5.338, -6.977], [-7.536, 6.164, -6.884], [-5.062, 6.199, -6.869], [-3.764, 5.362, -6.857], [-6.314, 1.775, -6.879], [-1.281, 1.824, -6.833], [-0.023, 2.664, -6.861], [-2.535, 2.684, -6.834], [-6.28, 5.377, -6.843], [-2.511, 6.148, -6.892], [-3.775, 0.902, -5.73], [-0.003, 7.119, -5.676], [-2.522, 0.01, -5.72], [-5.022, 0.034, -5.681], [-5.046, 3.554, -5.673], [-1.267, 4.425, -5.66], [-6.296, 0.879, -5.669], [-6.293, 4.412, -5.668], [-1.268, 0.869, -5.659], [-7.55, 3.567, -5.661], [-3.788, 4.441, -5.634], [-2.53, 3.57, -5.632], [-3.778, 1.781, -4.426], [-1.262, 5.346, -4.421], [-5.041, 2.657, -4.409], [-5.039, 6.238, -4.409], [-0.003, 6.231, -4.408], [-2.524, 6.228, -4.413], [-6.3, 1.774, -4.406], [-2.524, 2.669, -4.39], [-0.003, 2.667, -4.396], [-6.298, 5.342, -4.412], [-3.785, 5.348, -4.396], [-1.264, 1.778, -4.398], [0.0, 0.0, -3.147], [-1.259, 4.451, -3.147], [0.0, 3.561, -3.147], [-1.259, 0.89, -3.147], [-5.036, 0.0, -3.147], [-6.294, 4.451, -3.147], [-5.036, 3.561, -3.147], [-6.294, 0.89, -3.147], [-2.518, 0.0, -3.147], [-3.777, 4.451, -3.147], [-2.518, 3.561, -3.147], [-3.777, 0.89, -3.147], [-6.294, 1.78, -1.888], [0.0, 6.231, -1.888], [-6.294, 5.341, -1.888], [0.0, 2.67, -1.888], [-3.777, 1.78, -1.888], [-5.036, 6.231, -1.888], [-3.777, 5.341, -1.888], [-5.036, 2.67, -1.888], [-1.259, 1.78, -1.888], [-2.518, 6.231, -1.888], [-1.259, 5.341, -1.888], [-2.518, 2.67, -1.888], [-5.036, 3.561, -0.629], [-6.294, 0.89, -0.629], [-5.036, 0.0, -0.629], [-6.294, 4.451, -0.629], [-2.518, 3.561, -0.629], [-3.777, 0.89, -0.629], [-2.518, 0.0, -0.629], [-3.777, 4.451, -0.629], [0.0, 3.561, -0.629], [-1.259, 0.89, -0.629], [0.0, 0.0, -0.629], [-1.259, 4.451, -0.629], [-3.777, 5.341, 0.629], [-5.036, 2.67, 0.629], [-3.777, 1.78, 0.629], [-5.036, 6.231, 0.629], [-1.259, 5.341, 0.629], [-2.518, 2.67, 0.629], [-1.259, 1.78, 0.629], [-2.518, 6.231, 0.629], [-6.294, 5.341, 0.629], [-7.553, 2.67, 0.629], [-6.294, 1.78, 0.629], [-7.553, 6.231, 0.629], [-2.518, 0.0, 1.888], [-3.777, 4.451, 1.888], [-2.518, 3.561, 1.888], [-3.777, 0.89, 1.888], [0.0, 0.0, 1.888], [-1.259, 4.451, 1.888], [0.0, 3.561, 1.888], [-1.259, 0.89, 1.888], [-5.036, 0.0, 1.888], [-6.294, 4.451, 1.888], [-5.036, 3.561, 1.888], [-6.294, 0.89, 1.888], [-1.259, 1.78, 3.147], [-2.518, 6.231, 3.147], [-1.259, 5.341, 3.147], [-2.518, 2.67, 3.147], [-6.294, 1.78, 3.147], [-7.553, 6.231, 3.147], [-6.294, 5.341, 3.147], [-7.553, 2.67, 3.147], [-3.777, 1.78, 3.147], [-5.036, 6.231, 3.147], [-3.777, 5.341, 3.147], [-5.036, 2.67, 3.147], [-5.03, -0.002, 4.39], [0.001, -0.002, 4.401], [-1.262, 4.448, 4.41], [-5.026, 3.561, 4.418], [-6.292, 0.887, 4.396], [-3.767, 4.445, 4.398], [-6.293, 4.437, 4.414], [-1.256, 0.891, 4.401], [-0.003, 3.559, 4.408], [-2.519, 3.547, 4.414], [-3.776, 0.888, 4.425], [-2.515, 0.005, 4.413], [-5.024, 6.222, 5.636], [-6.282, 5.355, 5.657], [-0.0, 6.216, 5.665], [-3.773, 5.342, 5.64], [-6.288, 1.797, 5.656], [-1.266, 5.378, 5.668], [-1.259, 1.78, 5.669], [-2.519, 6.233, 5.68], [-2.531, 2.628, 5.685], [-5.034, 2.654, 5.722], [-7.555, 2.666, 5.674], [-3.781, 1.765, 5.733], [-5.048, 3.638, 6.896], [-1.284, 4.411, 6.843], [-6.276, 0.84, 6.831], [-5.019, 7.104, 6.84], [-7.537, 7.125, 6.862], [-1.248, 0.891, 6.883], [-2.499, 3.585, 6.872], [-3.796, 4.424, 6.861], [-0.028, 3.624, 6.882], [-6.287, 4.446, 6.979], [-2.518, 7.113, 6.956], [-3.786, 0.828, 7.01], [-6.006, 6.299, 8.56], [-1.182, 2.831, 8.628], [-2.867, 5.148, 8.604], [-6.347, 1.606, 8.68], [-1.135, 0.108, 8.821], [-5.571, 3.841, 9.437], [-3.775, 1.176, 9.426], [-0.418, 4.993, 9.936], [-4.496, 6.0, 10.664], [-2.967, 3.643, 10.838], [-1.347, 1.464, 11.002], [-5.219, 2.225, 11.632], [-2.065, 6.178, 11.691], [-0.061, 3.509, 12.002], [-4.895, 4.555, 12.846], [-2.877, 1.941, 13.076], [-7.306, 5.9, 13.099], [-3.708, 6.745, 13.809], [-2.079, 4.461, 14.018], [-0.45, 2.176, 14.225], [-4.406, 3.019, 14.935], [-1.28, 6.98, 14.96], [-6.815, 4.366, 15.189], [-4.097, 5.411, 16.033]]}}], "notes_on_the_results": {"notes": ["the search could add or remove atoms at the chemical potentials given, as if from a reservoir, and the interface energy includes what that gained; had the two crystals been their only source, with pure elements left over, the same cells would give 4.62 J/m², or less if those elements reacted in turn"]}, "run_times": ["structure search with the learned potential PET-MAD, 2 runs (181 to 191 atoms): 1,388 to 1,577 s each on 16 vCPUs (AMD EPYC, Intel Xeon).", "r²SCAN relaxation in our DFT code, 2 runs (181 to 191 atoms): 276 to 409 s each on 16 vCPUs (AMD EPYC).", "r²SCAN single point in our DFT code (191 atoms): 331 s on 16 vCPUs (AMD EPYC).", "r²SCAN single point in our DFT code (181 atoms): 102 s on 16 vCPUs (AMD EPYC)."]}